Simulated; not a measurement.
{"formula": "Cu2O", "space_group": "Pn-3m", "property": "vacancy", "of": {"defect": "O vacancy", "charge": 0}, "method": {"name": "r²SCAN supercell, relaxed in a fixed cell", "program": "dft", "known_error": "In 25 pure metals the vacancy's energy was 0.3 eV from the measured one on average and up to 1.1 eV off, and O's in twelve oxides 0.8 eV and up to 1.9; no alloy or metallic compound was checked, and of magnetic compounds only two oxides, whose O vacancies were 0.3 and 0.9 eV too high."}, "notes": ["It is in a supercell of 72 atoms that repeats every 10.4 Å.", "In the compound the chemical potential of O is at most its element's, and wherever it is lower, the vacancy costs less by as much.", "Only the neutral defect was calculated, though in a crystal with a gap a charged one may cost less.", "The remaining notes are on the crystal's structure and ground state.", "r²SCAN binds monovalent Cu in oxides too weakly against divalent Cu and the metal, by about 0.1 eV for each Cu atom in our test against measurement. So it makes Cu₂O unstable against CuO and Cu, though the real one is stable.", "r²SCAN puts Cu's and Ag's filled d levels too high, so such a compound's gap is typically 0.8 to 1.5 eV too narrow, and can close."], "values": {"formation_energy_with_its_atom_put_in_its_element_eV": 2.39, "the_same_with_no_atom_moved_eV": 4.07, "element_as": "O₂ molecules", "change_of_net_moment_muB": 0.0}, "structure": {"origin_choice": 2, "cell": {"a": 4.246}, "sites": [["Cu", "4b", 0, 0, 0], ["O", "2a", 0.25, 0.25, 0.25]], "relaxed_in": "r²SCAN", "starting_structure": "a measured one from the Crystallography Open Database"}, "ground_state": {"method": "r²SCAN", "program": "dft", "energy_above_hull_meV_per_atom": 27, "magnetic_order": "none"}, "notes_on_the_results": {"notes": ["Relaxing moves the nearest atoms: 4 Cu by 0.34 Å inwards on average. The distances that shorten by 0.4 Å or more, to under 3.6 Å, are 6 Cu–Cu from 3.00 to 2.45 Å.", "The crystal's gap in r²SCAN is 0.79 eV, and the vacancy leaves no level deep in it, and no free electrons or holes. Its filled levels lie in the valence band or near it, so any electrons that it frees have gone there.", "A learned potential (PET-OMat) gave DFT its first guess, and found no other low minimum by pushing the atoms around this vacancy. From the undistorted crystal, DFT reached the same energy."]}, "run_times": {"this_property": ["The learned potential PET-OMat, relaxations of a supercell with a vacancy (71 atoms, 1 defect position): 84 s on 16 vCPUs (Intel Xeon).", "r²SCAN relaxation in a fixed cell, 3 runs (18 k-points): from 3.7 min (71 atoms, 4 steps) to 15 min (71 atoms, 6 steps) on 16 vCPUs, summing to 26 min.", "r²SCAN single point, 6 runs (71 atoms): from 1.9 min (36 k-points) to 12 min (18 k-points, spin-polarised) on 16 vCPUs, summing to 35 min.", "r²SCAN single point (6 atoms, 216 k-points): 7 s on 4 vCPUs (Intel Xeon).", "Together these used 17 vCPU-hours.", "Its runs, timed or not, include those on the perfect crystal, but not any shared ones behind its element's energy."]}}